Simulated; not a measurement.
{"fragment": "SiH4", "formula": "SiH4", "covered_by": "acac*, 5 in the cell, or 3.4 a nm²", "abbreviations": {"acac": "acetylacetonate, C5H7O2"}, "face": "CoSi₂(111)", "about": "Part of a network of reactions for the thermal atomic layer deposition of CoSi2 on itself. The slab was cut from the crystal at rev-vdW-DF2's lattice (a = 5.349 Å), and is 10.7 Å thick, with its lowest 50% of atoms held and Si outermost. In rev-vdW-DF2 it had the lowest surface energy of 18 endings of 9 low-index faces that aren't polar, each in its smallest cell, at chemical potentials midway between those of the film's equilibria with its two neighbouring solids. In rev-vdW-DF2's tests of this slab with Cl, CO and an adatom, a finer k-mesh than the energies' moved an energy of adsorption by up to 0.02 eV (1.6%), a wider cell (where the site was the same) by 0.01 eV (1.2%), and more held layers by 0.09 eV (7.5%), where the percentages are of those energies' mean size.", "method": "Plane-wave PAW DFT in our DFT code. rev-vdW-DF2 made the structures and vibrations, from starts that learned potentials proposed, and r²SCAN+rVV10, optB88-vdW and RPBE are single points on those structures. optB88-vdW is close kin to rev-vdW-DF2, so their agreement shows little. RPBE has no dispersion, so it binds large fragments too weakly, to the slab and to each other. A star marks what is adsorbed. Energies are electronic, with no zero-point energy unless they say so. PET-MAD ran with D3 dispersion. The slab is Co48Si96, with its lowest 72 atoms held, in a cell of 1.49 nm² by 32.5 Å, with a dipole correction. Its k-mesh is 2×2 shifted for structures and 3×3 shifted for energies, which are extrapolated from a Gaussian smearing of 0.2 eV. Each energy had a search for lower electronic states. rev-vdW-DF2's also tested for a magnet, and the other methods have spin only where it found one. In a bond or a structure the slab's atoms are marked (s) and the layer's (l), and z is from the slab's highest atom under the layer alone. Atoms count as bonded within 1.22 times the sum of their covalent radii plus 0.1 Å, and hollows of different stacking aren't told apart. Wavenumbers are with the slab held still, so by the reduced mass the stretch of a bond to one of its atoms is too low, by up to about half where that atom is much the lighter. The layer is held still too, so the stretch of a heavy atom's bond to one of its light atoms can be several times too low. The layer's copies are spectators, and whatever the equation names is added to them. Every structure has that same count, which stay whole on the slab but are arranged anew, and its energy is taken against the layer alone, as its own search arranged it, which needn't be the lowest way. What is added can squeeze the spectators into the rest of a small cell, which can cost more than on a wide face at this coverage. Only a metal atom that is added, bare or in a complex, may bond to spectators, and not if one of its ligands is their like. Any other bond to one counts as another species, and so as another step. Whether such a layer would form, or last at a process's temperature, isn't tested here.", "the_layer_alone_in_rev-vdW-DF2": {"copies_by_their_bonds": {"O to 1 Si (×2)": 5}}, "known_errors": ["Against 9 binding energies of H, O and small molecules on Ru, Rh and Ir, derived from measurements, the mean absolute error was 0.33 eV (29% of the mean size) in rev-vdW-DF2, 0.49 (43%) in r²SCAN+rVV10, 0.33 (29%) in optB88-vdW and 0.29 (25%) in RPBE. In rev-vdW-DF2, all of them were too strong. RPBE's error is mostly that of NH₃ and two alkanes, which it binds too weakly or not at all. In rev-vdW-DF2, 7 differences between them of over 0.2 eV (0.61 on average) were 25% off, and 100% had the right sign. So rev-vdW-DF2 missed our pass mark (0.2 eV and 25%, with differences under 50% off and 85% right in sign). Trends between faces are barely tested. No measured case had a halogen, a precursor or a large ligand, or was on Mo or a compound.", "That check is of clean faces. Among spectators only two values were checked, water's binding among O on Ru and CO's barrier to burning among O on Rh (with 0.44 of a layer, against the measured 0.5), and the mean absolute error was 0.18 eV (20% of the mean size) in rev-vdW-DF2, 0.33 (37%) in r²SCAN+rVV10, 0.18 (21%) in optB88-vdW and 0.27 (30%) in RPBE. These are too few for a pass.", "A lower arrangement may exist. A fragment that is no step's reactant has seldom had such a start.", "Of 161 random states and tops on covered faces, a search twice as long from another seed found one lower by over 0.1 eV for 29 (18%), by 1.12 eV at most, and only a higher one for 25. It found one for 1 of the 2 that had none.", "In 14 random cases with no spin in the narrower cells, VASP's r²SCAN+rVV10 gave the saddles' heights over their two ends within 0.008 eV of this program's on average (1.0% of their mean size), and 0.04 eV at worst."], "search": "The learned potential PET-MAD relaxed 56 starts, and then 48 changes to the lowest. The starts brought the free molecule down onto the layer or into a hole in it, or took its poses from the clean face, so a lower form may lie behind a barrier. Another learned potential relaxed the lowest again. DFT relaxed 2 of the proposed structures.", "reaction": "SiH4(g) → SiH4*", "its_energy_eV": {"covered": {"rev-vdW-DF2": -0.2, "r²SCAN+rVV10": -0.18, "optB88-vdW": -0.28, "RPBE": 0.09, "range": "0.37 eV, 197% of their mean size (0.10 eV without RPBE)", "signs": "differ, but only by RPBE's"}, "clean": {"rev-vdW-DF2": -0.21, "r²SCAN+rVV10": -0.21, "optB88-vdW": -0.26, "RPBE": 0.09}}, "rise_from_the_clean_face_eV": {"rev-vdW-DF2": 0.02, "r²SCAN+rVV10": 0.02, "optB88-vdW": -0.02, "RPBE": 0.0, "range": "0.04 eV, of values near zero (0.04 eV without RPBE)", "signs": "too near zero to tell"}, "in_rev-vdW-DF2": {"bonded": "it lies clear of the slab", "bonded_on_the_clean_face": "no bond to the slab", "bonds_to_the_slab_Å": "none, and the nearest contact is 5.71 Å", "own_bonds_Å": {"Si1–H2": 1.49, "Si1–H3": 1.49, "Si1–H4": 1.49, "Si1–H5": 1.49}, "bader_charge_e": -0.0, "bader_charges_e": {"Si1": 2.62, "H2": -0.66, "H3": -0.66, "H4": -0.66, "H5": -0.65}, "work_function_eV": {"the_layer_alone": 2.75, "with_it": 2.81}, "wavenumbers_cm-1": "33 38 57 60 123 140 873 879 882 941 945 2164 2173 2179 2192", "to_the_nearest_spectators_Å": ["H3–H(l) 2.54", "H5–H(l) 2.62", "Si1–H(l) 3.04"], "structure_Å": "Si1 0.00 0.00 6.08; H2 0.34 -0.01 7.53; H3 -0.15 1.41 5.63; H4 -1.28 -0.73 5.87; H5 1.09 -0.66 5.31; H(l) -0.32 2.90 3.57; H(l) 3.36 -0.78 4.00; H(l) -1.07 0.14 3.24"}, "notes": ["Some of the clean face's values are from a cell of another width."], "notes_on_the_results": {"doubts": ["SiH4*, with the layer, moves an atom of the slab by about 0.82 Å, so it doesn't simply lie on the face as that was cut."]}, "run_times": ["a search for a fragment's layers with the learned potential PET-MAD (270 atoms): 12,859 s on 16 vCPUs (AMD EPYC).", "anneals by molecular dynamics, and relaxations with a learned potential, and not DFT (214 atoms): 112 s on one shared H100.", "relaxations with a learned potential, and not DFT, 2 runs (214 to 219 atoms): 3 to 5 s each on one shared H100.", "rev-vdW-DF2 relaxation of a slab in our DFT code, 7 runs (214 to 219 atoms): 655 to 1,264 s each on 16 vCPUs (AMD EPYC, Intel Xeon).", "rev-vdW-DF2 single point on a slab in our DFT code, with a search for lower electronic states, 3 runs (214 to 219 atoms): 391 to 610 s each on 32 vCPUs (AMD EPYC, Intel Xeon).", "a search for a fragment's poses with the learned potential PET-MAD (149 atoms): 226 s on 16 vCPUs (AMD EPYC).", "a search for a fragment's poses among spectators with the learned potential PET-MAD (219 atoms): 1,778 s on 16 vCPUs (Intel Xeon).", "r²SCAN+rVV10 single point on a slab in our DFT code, with a search for lower electronic states, 3 runs (214 to 219 atoms): 206 to 324 s each on 32 vCPUs (AMD EPYC).", "optB88-vdW single point on a slab in our DFT code, with a search for lower electronic states, 3 runs (214 to 219 atoms): 60 to 92 s each on 32 vCPUs (AMD EPYC).", "RPBE single point on a slab in our DFT code, with a search for lower electronic states, 3 runs (214 to 219 atoms): 59 to 77 s each on 32 vCPUs (AMD EPYC, Intel Xeon).", "rev-vdW-DF2 single point on a slab in our DFT code, with a search for lower electronic states, 2 runs (214 atoms): 65 to 82 s each on 16 vCPUs (AMD EPYC).", "rev-vdW-DF2 force constants of an adsorbate by finite differences in our DFT code (219 atoms): 3,587 s on 16 vCPUs (Intel Xeon)."]}